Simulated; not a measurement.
{"material": "Ga0.75Sc0.25N with Al on 8.33% of the cation sites, stress-free", "series": ["Ga0.75Sc0.25N with 4 X on cation sites, in a cell of 48 formula units, stress-free: the element X changes", "Ga0.75Sc0.25N with n Al on cation sites, in a cell of 48 formula units, stress-free: the number n changes"], "method": "Plane-wave PAW DFT in our DFT code, with static nuclei, in a neutral periodic cell of 48 formula units, Ga32Sc12Al4N48. Structures were searched with the learned potential PET-MAD, which also proposed the steps, and relaxed on r²SCAN+rVV10's forces at the k-point (¼, ¼, ¼). Values in r²SCAN, PBEsol and LDA are each relaxed again in that functional, on its own lattice, and HSE06's are single points on the r²SCAN+rVV10 structures. Energies, gaps and charges are taken on four k-points that include Γ, after a search for lower electronic states, which also tries spin in the main method, and in the others if the gap is narrow. A gap is between the last filled and the first empty level there, a defect's included. The smooth cutoff is centred at 570 eV, or 510 eV in HSE06. The cell's size and c/a are free, and it keeps its hexagonal or cubic shape. The cations are in one fixed quasi-random arrangement. Coordinations are Hoppe's effective ones, with their weighted bond lengths. The layered structure is the wurtzite's own cell, relaxed with each column's mean buckling held at zero, so it needn't be a minimum. Rock salt and zinc blende have a quasi-random arrangement of their own. Two cells' levels are lined up by the mean electrostatic potential at their N atoms. There is no vibrational, surface or interface energy.", "known_errors": ["The checks against measurements give mean differences, for r²SCAN+rVV10 unless another method is named. Our marks were set beforehand. A value's is in brackets, and changes between compositions or stresses have to be within 50% of their size, with 80% going the right way.", "The lattice constant a, against AlScN and GaScN films: 0.8% off on 13 values (mark 1%); the changes are 31% off; 9 of 9 go the right way. This met our marks.", "The ratio c/a, against AlScN, AlBN, GaScN and ZnMgO films: 0.9% off on 20 values (mark 1.5%); the changes are 33% off; 12 of 12 go the right way. This met our marks.", "The HSE06 gap, against AlScN, AlBN, AlYN and ZnMgO films: 12% off on 13 values (mark 10%); the changes are 39% off; 7 of 8 go the right way. This missed our marks.", "The dopant's share past which rock salt is lower than wurtzite, against where it first appears in films: 33% off on 4 values (mark 25%). This missed our marks. It's 49% against 35 to 40% in AlScN, 37% against 58% in ZnMgO, and 19% against 30% in AlCrN.", "Other dopants weren't checked, nor the effects of vacancies or strain.", "VASP's r²SCAN+rVV10 differs by 1% on 7 energies (of 339 meV per formula unit on average).", "In undoped crystals, on 33 energies (of 350 meV per formula unit on average), the differences from the RPA are 3% for r²SCAN+rVV10, 5% for r²SCAN, 9% for PBEsol, 6% for LDA and 4% for HSE06.", "A doped cell's stress-free phases are searched twice, the second time harder. So a lower form may remain.", "Another quasi-random arrangement of the dopants changed 36 energies between phases by 5% on average, and 27 meV per formula unit at most."], "energy_over_the_wurtzite_phase_meV_per_formula_unit": {"layered hexagonal (held flat)": {"r²SCAN+rVV10": 253.9, "r²SCAN": 264.7, "PBEsol": 231.8, "LDA": 234.3, "HSE06": 261.1, "methods_agree_on_the_sign": "yes"}, "rock salt": {"r²SCAN+rVV10": 442.3, "r²SCAN": 497.3, "PBEsol": 409.7, "LDA": 404.7, "HSE06": 499.1, "methods_agree_on_the_sign": "yes"}, "zinc blende": {"r²SCAN+rVV10": 53.4, "r²SCAN": 53.0, "PBEsol": 48.4, "LDA": 48.9, "HSE06": 58.0, "methods_agree_on_the_sign": "yes"}}, "lowest_of_these": {"r²SCAN+rVV10": "wurtzite", "r²SCAN": "wurtzite", "PBEsol": "wurtzite", "LDA": "wurtzite", "HSE06": "wurtzite"}, "changes": {"from": "GaN with Sc on 25% of the cation sites, stress-free", "the layered hexagonal (held flat) phase's energy over the wurtzite phase's, in meV per formula unit": {"r²SCAN+rVV10": -14.3, "r²SCAN": -14.1, "PBEsol": -16.5, "LDA": -17.8, "HSE06": -15.0, "methods_agree_on_the_sign": "yes"}, "the rock salt phase's energy over the wurtzite phase's, in meV per formula unit": {"r²SCAN+rVV10": -30.1, "r²SCAN": -31.5, "PBEsol": -37.1, "LDA": -38.9, "HSE06": -37.7, "methods_agree_on_the_sign": "yes"}, "the zinc blende phase's energy over the wurtzite phase's, in meV per formula unit": {"r²SCAN+rVV10": 1.5, "r²SCAN": 1.4, "PBEsol": 1.6, "LDA": 1.8, "HSE06": 1.4, "methods_agree_on_the_sign": "too close to tell"}, "the wurtzite phase's gap, in eV": {"r²SCAN+rVV10": 0.15, "r²SCAN": 0.16, "PBEsol": 0.14, "LDA": 0.14, "HSE06": 0.14, "methods_agree_on_the_sign": "yes"}, "the wurtzite phase's last filled and first empty levels, in eV": {"HSE06": [-0.09, 0.06]}}, "phases": {"wurtzite": {"search": "PET-MAD relaxed 51 starts, of which 51 kept this phase, and r²SCAN+rVV10 refined 2.", "r²SCAN+rVV10": {"a_A": 3.262, "c_A": 5.171, "c_over_a": 1.585, "mean_u": 0.3844, "least_and_most_buckling_of_a_column_A": [0.46, 0.66], "volume_per_cation_site_A3": 23.83, "by_element": {"Ga": {"coordination": 4.0, "bond_A": 1.955, "bader_charge_e": 1.65}, "Al": {"coordination": 4.0, "bond_A": 1.905, "bader_charge_e": 2.49}, "Sc": {"coordination": 4.0, "bond_A": 2.075, "bader_charge_e": 1.89}, "N": {"coordination": 3.9, "bond_A": 1.973, "bader_charge_e": -1.78}}}, "r²SCAN": {"a_A": 3.268, "c_A": 5.185}, "PBEsol": {"a_A": 3.264, "c_A": 5.175}, "LDA": {"a_A": 3.235, "c_A": 5.127}, "gap_eV": {"r²SCAN+rVV10": 2.98, "r²SCAN": 2.99, "PBEsol": 2.52, "LDA": 2.73, "HSE06": 3.8}}, "layered hexagonal (held flat)": {"r²SCAN+rVV10": {"a_A": 3.412, "c_A": 4.533, "c_over_a": 1.329, "mean_u": 0.5, "least_and_most_buckling_of_a_column_A": [0.0, 0.0], "volume_per_cation_site_A3": 22.85, "by_element": {"Ga": {"coordination": 4.0, "bond_A": 1.987, "bader_charge_e": 1.68}, "Al": {"coordination": 4.2, "bond_A": 1.955, "bader_charge_e": 2.51}, "Sc": {"coordination": 4.7, "bond_A": 2.119, "bader_charge_e": 1.9}, "N": {"coordination": 4.1, "bond_A": 2.014, "bader_charge_e": -1.81}}}, "r²SCAN": {"a_A": 3.415, "c_A": 4.558}, "PBEsol": {"a_A": 3.415, "c_A": 4.532}, "LDA": {"a_A": 3.386, "c_A": 4.486}, "gap_eV": {"r²SCAN+rVV10": 2.13, "r²SCAN": 2.12, "PBEsol": 1.68, "LDA": 1.9, "HSE06": 2.9}, "last_filled_and_first_empty_levels'_shifts_from_the_wurtzite_phase_eV": {"HSE06": [0.86, -0.04]}}, "rock salt": {"search": "PET-MAD relaxed 51 starts, of which 51 kept this phase, and r²SCAN+rVV10 refined 2.", "r²SCAN+rVV10": {"a_A": 4.276, "volume_per_cation_site_A3": 19.55, "by_element": {"Ga": {"coordination": 5.9, "bond_A": 2.121, "bader_charge_e": 1.72}, "Sc": {"coordination": 6.0, "bond_A": 2.188, "bader_charge_e": 1.92}, "Al": {"coordination": 6.0, "bond_A": 2.075, "bader_charge_e": 2.52}, "N": {"coordination": 5.9, "bond_A": 2.132, "bader_charge_e": -1.84}}}, "r²SCAN": {"a_A": 4.285}, "PBEsol": {"a_A": 4.279}, "LDA": {"a_A": 4.241}, "gap_eV": {"r²SCAN+rVV10": 2.11, "r²SCAN": 2.08, "PBEsol": 1.56, "LDA": 1.62, "HSE06": 2.85}, "last_filled_and_first_empty_levels'_shifts_from_the_wurtzite_phase_eV": {"HSE06": [0.56, -0.4]}}, "zinc blende": {"search": "PET-MAD relaxed 51 starts, of which 51 kept this phase, and r²SCAN+rVV10 refined 2.", "r²SCAN+rVV10": {"a_A": 4.573, "volume_per_cation_site_A3": 23.9, "by_element": {"Ga": {"coordination": 4.0, "bond_A": 1.958, "bader_charge_e": 1.63}, "Sc": {"coordination": 4.0, "bond_A": 2.069, "bader_charge_e": 1.88}, "Al": {"coordination": 4.0, "bond_A": 1.902, "bader_charge_e": 2.49}, "N": {"coordination": 3.9, "bond_A": 1.974, "bader_charge_e": -1.76}}}, "r²SCAN": {"a_A": 4.582}, "PBEsol": {"a_A": 4.575}, "LDA": {"a_A": 4.534}, "gap_eV": {"r²SCAN+rVV10": 2.95, "r²SCAN": 2.94, "PBEsol": 2.48, "LDA": 2.7, "HSE06": 3.76}, "last_filled_and_first_empty_levels'_shifts_from_the_wurtzite_phase_eV": {"HSE06": [-0.16, -0.2]}}}, "r²SCAN+rVV10_structure_of_the_wurtzite_phase": {"cell_A": [[9.786, 0.0, 0.0], [0.0, 11.3, 0.0], [0.0, 0.0, 10.342]], "fractional_positions": {"Ga": "0.9985 0.0038 0.0002; 0.1625 0.2524 0.0001; 0.9993 0.1644 0.2514; 0.1619 0.4146 0.2484; 0.9947 0.0010 0.5023; 0.1559 0.2533 0.5025; 0.9954 0.1703 0.7517; 0.9989 0.4989 0.9987; 0.1582 0.9171 0.2547; 0.9953 0.4990 0.5040; 0.1574 0.7510 0.5032; 0.9928 0.6633 0.7484; 0.1602 0.9191 0.7483; 0.3302 0.1727 0.2591; 0.5043 0.4114 0.2543; 0.5076 0.2488 0.5013; 0.3333 0.4968 0.0032; 0.5021 0.7474 0.9975; 0.5060 0.9197 0.2549; 0.5088 0.7497 0.5040; 0.5032 0.9141 0.7477; 0.8348 0.2507 0.9997; 0.6694 0.1622 0.2555; 0.6730 0.9979 0.5041; 0.8338 0.2504 0.5043; 0.6745 0.1660 0.7493; 0.8370 0.7478 0.0017; 0.8374 0.9173 0.2528; 0.6754 0.5009 0.5054; 0.8345 0.7495 0.5006; 0.6757 0.6687 0.7540; 0.8389 0.9149 0.7498", "Al": "0.1590 0.4170 0.7513; 0.0021 0.6694 0.2524; 0.8373 0.4179 0.7534; 0.6670 0.5012 0.9977", "Sc": "0.1571 0.7504 0.9949; 0.3306 0.0010 0.0062; 0.5021 0.2548 0.0010; 0.3329 0.9960 0.4850; 0.3277 0.1652 0.7390; 0.5041 0.4192 0.7424; 0.3315 0.6705 0.2463; 0.3283 0.4959 0.4902; 0.3317 0.6674 0.7434; 0.6724 0.9959 0.9948; 0.8361 0.4146 0.2451; 0.6691 0.6686 0.2436", "N": "0.9995 0.0022 0.1899; 0.1631 0.2491 0.1909; 0.9965 0.1649 0.4409; 0.1497 0.4125 0.4355; 0.9976 0.0057 0.6905; 0.1513 0.2595 0.6904; 0.9982 0.1689 0.9409; 0.1648 0.4172 0.9377; 0.0090 0.5111 0.1872; 0.1548 0.7550 0.1955; 0.9974 0.6631 0.4380; 0.1502 0.9125 0.4418; 0.9983 0.4969 0.6947; 0.1517 0.7541 0.6937; 0.9880 0.6579 0.9347; 0.1580 0.9241 0.9362; 0.3314 0.0026 0.2150; 0.5016 0.2450 0.2035; 0.3302 0.1800 0.4507; 0.5143 0.4139 0.4463; 0.3327 0.9871 0.6880; 0.5109 0.2436 0.6902; 0.3260 0.1726 0.9401; 0.5043 0.4288 0.9420; 0.3345 0.4883 0.1978; 0.5002 0.7620 0.1853; 0.3327 0.6773 0.4517; 0.5158 0.9113 0.4423; 0.3176 0.4921 0.6891; 0.5143 0.7501 0.6918; 0.3366 0.6618 0.9488; 0.4980 0.9086 0.9354; 0.6702 0.9992 0.1965; 0.8336 0.2394 0.1884; 0.6710 0.1633 0.4450; 0.8338 0.4148 0.4457; 0.6719 0.9990 0.6949; 0.8337 0.2565 0.6937; 0.6753 0.1698 0.9364; 0.8298 0.4175 0.9413; 0.6596 0.4948 0.1803; 0.8481 0.7536 0.1909; 0.6703 0.6639 0.4446; 0.8346 0.9150 0.4421; 0.6850 0.5051 0.6945; 0.8353 0.7519 0.6891; 0.6706 0.6641 0.9468; 0.8463 0.9090 0.9375"}}, "run_times": ["one phase's search with PET-MAD, and its r²SCAN+rVV10 relaxations in our DFT code, 6 runs (96 atoms): 66 to 194 s each on 8 vCPUs (AMD EPYC).", "one route's r²SCAN+rVV10 relaxations and elastic bands in our DFT code, with starts and steps from PET-MAD (96 atoms): 568 s on 8 vCPUs (AMD EPYC).", "r²SCAN+rVV10 single points in our DFT code, with a search for lower electronic states and Bader charges (96 atoms): 2,520 s on 8 vCPUs (Intel Xeon).", "the phases, bands and saddle relaxed again in r²SCAN, in our DFT code, with steps from PET-MAD (96 atoms): 1,636 s on 8 vCPUs (Intel Xeon).", "r²SCAN single points in our DFT code, with a search for lower electronic states (96 atoms): 792 s on 8 vCPUs (Intel Xeon).", "the phases, bands and saddle relaxed again in PBEsol, in our DFT code, with steps from PET-MAD (96 atoms): 712 s on 8 vCPUs (Intel Xeon).", "PBEsol single points in our DFT code, with a search for lower electronic states (96 atoms): 114 s on 8 vCPUs (Intel Xeon).", "the phases, bands and saddle relaxed again in LDA, in our DFT code, with steps from PET-MAD (96 atoms): 808 s on 8 vCPUs (Intel Xeon).", "LDA single points in our DFT code, with a search for lower electronic states (96 atoms): 181 s on 8 vCPUs (Intel Xeon).", "HSE06 single points in our DFT code, with a search for lower electronic states (96 atoms): 2,250 s on 16 vCPUs (Intel Xeon)."]}